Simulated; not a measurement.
{"formula": "V2SiO7", "space_group": "P6_3/m", "property": "band gap under pressure", "method": {"name": "r²SCAN, from cells of slightly less and more volume with the shape and atoms relaxed, at 0 K", "program": "dft", "known_error": "In our tests of r²SCAN on nine mostly stiff crystals without moments, the gap's dE/d ln V was on average 1.0 eV from the measured one and its dE/dP 7 meV per GPa, though a soft crystal's error per GPa can be many times that."}, "notes": ["The remaining notes are on the crystal's structure and ground state.", "In our tests on thirteen oxides of pentavalent V, the gap in r²SCAN was from 13% narrower than the measured one to 30% wider, and more often wider."], "caution": "Some of these results are doubtful; see the notes after them.", "values": {"gap_slope_with_pressure_meV_per_GPa": null, "gap_slope_with_log_volume_eV": null, "least_direct_gap_slope_with_log_volume_eV": null, "hydrostatic_bulk_modulus_GPa": 34.9}, "structure": {"cell": {"a": 5.026, "c": 13.419}, "sites": [["V", "4f", "1/3", "2/3", 0.1187], ["Si", "2b", 0, 0, 0], ["O", "2c", "1/3", "2/3", 0.25], ["O", "12i", 0.072, 0.3149, 0.0769]], "relaxed_in": "r²SCAN", "starting_structure": "a calculated one from the Open Quantum Materials Database"}, "ground_state": {"method": "r²SCAN", "program": "dft", "energy_above_hull_meV_per_atom": 52, "band_gap_eV": 3.21, "magnetic_order": "none"}, "notes_on_the_results": {"notes": ["With 2% less and more volume (steps of 0.02 in ln V), and the shape and atoms relaxed, the pressure changes by +0.73 and −0.67 GPa, which is a bulk modulus of 34.9 GPa. Each 1% of volume changes a by 0.48% and c by 0.05%.", "The r²SCAN gap changes by +44 meV when squeezed and by −92 meV when stretched. Those make no single slope. The squeezed side alone gives a dE/d ln V of −2.22 eV and the stretched side −4.58, and neither counts as a result.", "The least direct gap changes by +47 meV when squeezed and by −112 meV when stretched. Those make no single slope. The squeezed side alone gives a dE/d ln V of −2.33 eV and the stretched side −5.58, and neither counts as a result."]}, "run_times": {"this_property": ["r²SCAN relaxation in a fixed cell, 5 runs (20 atoms, 192 k-points): from 9 s (2 steps) to 16 s (5 steps) on 16 vCPUs (AMD EPYC), summing to 64 s.", "r²SCAN single point with band energies, 3 runs (20 atoms, 50 k-points, bands at 33 k-points): 6 to 9 s each on 16 vCPUs (AMD EPYC), summing to 21 s.", "Together these used 23 vCPU-minutes."]}}